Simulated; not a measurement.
{"formula": "KLiPbO3", "space_group": "P2_1/m", "property": "relaxed structure and formation energy", "method": {"name": "r²SCAN", "program": "dft", "known_error": "On oxides and halides in our tests, it missed measured formation enthalpies by 0.07 eV per atom and volumes by 1% on average. Its competing phases and elements may have used any of our builds. Put on one zero, their energies agreed within 0.13 meV per atom in nine of ten, but about one magnetic run in fifty ended in another state."}, "notes": ["A learned potential took the relaxation's first steps, and DFT finished it. No distortion of lower symmetry was looked for, except any that an order of spins or orbitals brings, so the crystal may be unstable against one.", "The values with spin–orbit coupling rest on a further run, with no atom moved. All the others leave it out. In our tests on four compounds of Pb, formation energies lay 0.12 eV per atom below measured enthalpies on average without the coupling, and 0.03 below with it.", "The hull is built from a list of measured and predicted phases of these elements, in the same method. Most of those were relaxed by a learned potential and then loosely by DFT, which in a few left the potential's cell as it was.", "Without spin–orbit coupling, which lowers free atoms of Tl, Pb, Bi and Po, the cohesive energy is too high.", "A label such as O1 counts that element's sites, in the structure's order.", "The formation energy is relative to bcc K, bcc Li, fcc Pb and O₂ molecules.", "Our list of phases has no other structure of this formula, so none was compared.", "The gap in r²SCAN is typically 20 to 30% too narrow, by our tests."], "values": {"formation_energy_eV_per_atom": -1.48, "energy_above_hull_meV_per_atom": 18, "cohesive_energy_eV_per_atom": 3.77, "band_gap_eV": 1.72, "gap_is_direct": false, "least_direct_gap_eV": 1.86, "density_g_per_cm3": 5.55, "volume_Å3_per_atom": 15.02, "magnetic_order": "none", "formation_energy_with_spin_orbit_eV_per_atom": -1.44, "band_gap_with_spin_orbit_eV": 1.74, "least_direct_gap_with_spin_orbit_eV": 1.88, "dimensions_of_bonding": 3, "is_polar": false, "nearest_neighbours_Å": {"Li–O": 1.9, "Pb–O": 2.11, "K–O": 2.78}, "neighbours": {"K": "7 O at 2.78 to 3.00 Å and 1 Li at 2.99 Å", "Li": "4 O (1 at 1.90, 2 at 1.93 and 1 at 1.95 Å) [LiO₄ tetrahedron, angles 100 to 124°]", "Pb": "6 O at 2.11 to 2.30 Å [PbO₆ octahedron, angles 81 to 101°]", "O1": "3 Li (1 at 1.90 and 2 at 1.93 Å), 1 Pb at 2.11 Å and 2 K at 2.88 Å", "O2": "1 Li at 1.95 Å, 2 Pb at 2.20 Å and 3 K (1 at 2.78 and 2 at 3.00 Å)", "O3": "3 Pb (1 at 2.21 and 2 at 2.30 Å) and 2 K at 2.85 Å"}, "shortest_distances_of_other_pairs_Å": {"Li–Li": 2.27, "Li–Pb": 2.76, "K–K": 3.4, "Pb–Pb": 3.4, "K–Pb": 3.76}, "lowest_mixture_of_other_formulas": [{"formula": "K3LiPb2O6", "space_group": "C2/m", "share_of_atoms": 0.667, "formation_energy_eV_per_atom": -1.455, "structure_is_from": "Alexandria"}, {"formula": "Li2PbO3", "space_group": "C2/c", "share_of_atoms": 0.333, "formation_energy_eV_per_atom": -1.583, "structure_is_from": "the Materials Project"}], "energy_above_that_mixture_meV_per_atom": 18}, "structure": {"cell": {"a": 7.488, "b": 3.403, "c": 7.419, "beta": 107.59}, "sites": [["K", "2e", 0.2494, 0.25, 0.2915], ["Li", "2e", 0.9082, 0.25, 0.4222], ["Pb", "2e", 0.3423, 0.25, 0.8212], ["O", "2e", 0.0518, 0.25, 0.6814], ["O", "2e", 0.6358, 0.25, 0.3591], ["O", "2e", 0.6471, 0.25, 0.9677]], "relaxed_in": "r²SCAN", "before_relaxation": {"source": "a calculated one from the Alexandria database", "space_group": "P2_1/m", "cell": {"a": 7.555, "b": 3.456, "c": 7.633, "beta": 107.81}, "sites": [["K", "2e", 0.2481, 0.25, 0.2882], ["Li", "2e", 0.9076, 0.25, 0.421], ["Pb", "2e", 0.3419, 0.25, 0.8226], ["O", "2e", 0.0491, 0.25, 0.6804], ["O", "2e", 0.6333, 0.25, 0.3543], ["O", "2e", 0.6497, 0.25, 0.9696]]}}, "notes_on_the_results": {"notes": ["Through its 4 O, Li shares edges with 2 Li and 2 Pb, and corners with 2 Li (Li–O–Li 124°) and 1 Pb. Through its 6 O, Pb shares edges with 2 Li and 4 Pb, and a corner with 1 Li. That count leaves out K.", "The relaxed crystal is itself among the listed phases, one from Alexandria.", "No moments survive from a start with parallel spins.", "The band gap is indirect, from a point near k = (0, 0.22, 0) to Γ. The least direct gap lies at Γ. Here k is in the reciprocal axes of the conventional cell."]}, "run_times": {"relaxation_and_ground_state": ["The learned potential PET-MAD, first guess at the structure, which DFT may not use (12 atoms): 12 s on 4 vCPUs (AMD EPYC).", "r²SCAN single point, 3 runs (12 atoms): from 8 s (36 k-points) to 18 s (48 k-points, spin-polarised) on 4 vCPUs (Intel Xeon), summing to 38 s.", "r²SCAN relaxation (12 atoms, 48 k-points, 5 steps): 19 s on 4 vCPUs (Intel Xeon).", "r²SCAN single point with band energies (12 atoms, 48 k-points, bands at 125 k-points): 6 s on 16 vCPUs (AMD EPYC).", "r²SCAN single point with band energies (12 atoms, 48 k-points, bands at 15 k-points): 13 s on 4 vCPUs (Intel Xeon).", "r²SCAN+SOC single point with band energies (12 atoms, 36 k-points, bands at 15 k-points): 8 s on 16 vCPUs (AMD EPYC).", "Together these used 9.2 vCPU-minutes."]}}